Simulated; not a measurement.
{"material": "amorphous SiO₂/largely crystalline HfO₂ with an oxide layer of 50% Mg and 50% Sc, at 10.9×10¹⁴ cations/cm²", "family": "thinner and thicker dipole layers between amorphous silica and largely crystalline hafnia", "design": {"dopant": "Sc", "codopant": "Mg", "share": 50, "cations": 12}, "added_cations_1e14_per_cm2": {"Mg": 5.44, "Sc": 5.44}, "method": "Learned potentials made this structure. NEP89 quenched the two films, and PET-MAD relaxed them, and then, with every mass set to 25 u, melted the middle of the stack at 5000 K, held it at 3200 K for 4.5 ps, cooled it to 1400 K in 9 ps and then to 100 K, and relaxed it. r²SCAN at 500 eV (PAW, Γ point, dipole correction) then relaxed it for up to 12 steps, towards 0.12 eV/Å. Atoms tagged 0 stayed where the potentials put them, and those tagged 2 moved as one body. The undoped stacks' and crystalline oxides' values were calculated beforehand in the DFT code, with the same PAW files. A threshold shift is the vacuum step of a blank, which is the same stack with a layer of HfO₂, less this stack's. The blank's layer has as many cations as this one. What HSE06 adds to the blank is taken from a blank with eight. No cell was tested for whether bonds still join the silica to the hafnia.", "check_against_measurements": "At this dose the method failed its check. With La, Al and Y, mean shifts from the blank were 0.37 V off, where predicting no shift gives 0.29, though the three came out in the measured order. From the stack with no layer, which wasn't the check's zero, they were 0.20 V off. The measured values were interpolated or scaled from other doses, and the other elements and quantities are unchecked at this one. Measured with Mg alone, in other stacks: −0.2 V (Ritzenthaler et al., ICICDT 2015) and −0.5 V (Sato et al., VLSI Symposium 2008), both at unknown doses. Measured with Sc alone, in other stacks: −0.05 V for a whole film of its oxide, with fixed charge taken out (Adachi et al., ECS Transactions 11(4), 157, 2007).", "limits": "There is no silicon channel, gate metal or fixed charge, and the layer was put at the interface by hand. The potentials have no explicit long-range electrostatics. PET-MAD's energies favour large dipoles more than r²SCAN's do, so it probably exaggerates differences between layers. The slab's free faces can set its gap. The melt's height is fixed by an assumed volume for each oxide, which the added thickness mostly repeats.", "note": "This is one small glass. Its step scatters from glass to glass by 0.6 to 1.2 V, depending on the layer, so only the mean of many is a prediction. A state's shares are as the DFT code divides it among the atoms, and another division would give other shares.", "zero_of_the_shifts": "The blank only adds HfO₂ to HfO₂, which should shift nothing, yet its vacuum step lies 0.41 ± 0.05 V from that of the stack with no layer, for an unknown cause. So the zero of these shifts is unsure by about that much, and those from the blank were mostly more negative than the measured ones.", "threshold_shift_of_all_cells_V": {"mean": -0.558, "standard_error": 0.078, "cells": 127, "mean_from_the_stack_with_no_layer": -0.146}, "r2SCAN": {"vacuum_step_hafnia_less_silica_eV": -0.668, "slab_gap_eV": 4.475, "highest_filled_state_shares": {"Si": 0.0, "O": 0.93, "Hf": 0.03, "Mg": 0.0, "Sc": 0.03}, "lowest_empty_state_shares": {"Si": 0.04, "O": 0.52, "Hf": 0.23, "Mg": 0.12, "Sc": 0.09}, "threshold_shift_V": -1.184, "largest_force_left_eV_per_angstrom": 0.077, "dopants": {"Mg": {"effective_coordination_number": 3.96, "oxygen_bond_angstrom": 2.038, "share_of_its_oxygens_on_Si": 0.25, "share_of_its_oxygens_on_Hf": 0.5}, "Sc": {"effective_coordination_number": 4.76, "oxygen_bond_angstrom": 2.072, "share_of_its_oxygens_on_Si": 0.25, "share_of_its_oxygens_on_Hf": 0.58}}, "Si_O_Si_bridges": 45, "oxygens_on_one_Si": 6, "O_O_bonds": 0}, "structure_from_the_learned_potentials": {"cell_angstrom": [10.5, 10.5, 29.0], "elements": "Si O O O O O O Si O Si O O Si O Si Si O O O O O O O Si O Si Si Si O Si O O Si O Si O O O Si Si O O O O O O Si Si O O O O O O Si Si O O O O O Si Si O O O O Si O Si O Si Hf O O Hf O O Hf Hf Hf O O Hf O O Hf O O O O O O Hf Hf O O Hf O O O O O O O O Hf O O Hf O O Hf Hf O O Hf O O O O O O Hf O Hf O O O Hf O O O Hf Hf Hf Hf O O O O O Hf Hf O O Mg O O O O O Sc O Sc Sc Sc Sc O O O O Mg Mg Mg O Mg Mg Sc O O", "tags": "111010101010111010011001010101100011111010010110000111001101001101000001211112221112221121212212111211121112221221221211222121111212212121212222111111111111111111111111111", "positions_angstrom": [[7.332, 4.022, 11.726], [2.831, 10.015, 11.007], [10.433, 3.733, 11.604], [4.388, 4.452, 6.026], [2.594, 7.429, 11.731], [7.135, 4.186, 5.959], [1.368, 1.592, 11.503], [8.097, 5.47, 6.334], [7.542, 2.384, 12.025], [2.338, 1.19, 5.77], [6.625, 1.458, 9.731], [5.652, 2.505, 7.403], [5.487, 7.33, 9.648], [6.974, 6.642, 9.8], [9.963, 5.132, 12.261], [0.326, 8.301, 8.395], [8.582, 8.013, 12.047], [5.387, 7.601, 8.003], [7.51, 8.94, 6.937], [8.846, 6.763, 15.942], [7.199, 9.162, 18.17], [2.685, 3.723, 7.738], [7.8, 0.941, 7.527], [0.252, 2.445, 10.681], [9.202, 10.196, 5.381], [7.859, 1.343, 10.786], [0.176, 9.542, 5.713], [3.772, 6.211, 11.71], [9.549, 5.746, 5.633], [2.904, 1.137, 11.144], [10.162, 6.247, 11.094], [5.148, 8.707, 5.742], [6.307, 1.23, 8.175], [0.181, 9.492, 7.327], [1.954, 8.684, 10.872], [5.831, 4.345, 12.02], [9.588, 8.224, 9.453], [4.334, 6.277, 10.169], [7.332, 5.244, 9.041], [5.132, 10.328, 5.998], [8.334, 4.991, 12.612], [1.743, 5.409, 5.798], [5.978, 4.854, 8.24], [3.205, 4.871, 12.37], [0.517, 6.892, 7.605], [3.258, 1.786, 9.662], [5.136, 8.504, 12.478], [0.481, 6.482, 6.031], [0.49, 7.967, 5.245], [2.345, 2.781, 5.312], [3.814, 0.568, 5.452], [5.354, 8.549, 10.794], [1.694, 8.422, 9.294], [0.202, 5.529, 13.62], [2.765, 4.144, 6.168], [6.256, 7.944, 6.673], [7.78, 4.177, 10.169], [6.492, 9.048, 13.19], [8.501, 5.274, 7.909], [3.987, 1.524, 12.276], [6.557, 0.323, 5.335], [7.849, 10.387, 6.266], [7.98, 9.376, 12.641], [0.486, 8.8, 11.564], [1.267, 0.123, 5.14], [0.885, 2.76, 9.237], [5.297, 0.058, 7.623], [2.272, 2.344, 8.483], [1.971, 1.234, 7.354], [5.749, 4.013, 6.849], [7.004, 6.656, 6.054], [9.799, 7.818, 11.019], [9.958, 2.236, 23.424], [4.584, 0.64, 19.508], [9.643, 5.604, 18.163], [0.418, 5.753, 19.742], [9.827, 7.6, 19.562], [3.56, 3.984, 23.851], [2.118, 7.483, 22.329], [4.708, 5.732, 23.417], [3.08, 4.176, 18.513], [7.05, 7.501, 20.196], [6.793, 2.196, 18.067], [9.956, 5.735, 23.433], [5.958, 5.734, 21.832], [6.0, 0.482, 23.798], [0.543, 2.192, 19.682], [9.803, 0.413, 19.63], [8.808, 7.486, 23.86], [1.833, 9.09, 18.176], [8.812, 0.492, 23.859], [1.808, 0.476, 20.146], [8.809, 3.983, 23.854], [4.707, 9.23, 23.423], [0.504, 9.274, 19.677], [0.708, 9.228, 21.848], [4.645, 3.912, 19.695], [8.386, 4.064, 18.572], [0.83, 8.484, 14.905], [0.751, 3.986, 23.797], [4.403, 9.017, 18.125], [9.582, 2.346, 18.116], [4.352, 5.923, 17.99], [3.236, 9.232, 22.035], [3.436, 0.646, 16.154], [9.889, 3.945, 20.026], [3.137, 7.503, 18.657], [8.487, 2.236, 22.035], [0.752, 0.485, 23.797], [7.373, 7.485, 22.326], [2.044, 2.3, 18.164], [3.56, 7.483, 23.85], [9.959, 9.234, 23.435], [5.797, 5.839, 19.696], [8.486, 9.237, 22.048], [3.232, 5.733, 22.034], [8.321, 0.432, 18.162], [0.714, 2.234, 21.842], [7.109, 4.017, 20.18], [7.113, 0.483, 20.118], [0.706, 5.738, 21.846], [3.238, 2.232, 22.041], [6.001, 3.99, 23.798], [5.789, 2.166, 19.788], [3.56, 0.481, 23.854], [5.81, 9.189, 19.659], [1.87, 3.963, 20.187], [9.603, 9.319, 17.464], [1.854, 5.809, 18.296], [7.374, 0.486, 22.331], [1.816, 7.497, 20.242], [8.485, 5.736, 22.045], [6.0, 7.48, 23.793], [8.536, 7.399, 17.904], [7.371, 3.986, 22.326], [2.277, 2.331, 15.998], [4.707, 2.233, 23.43], [8.691, 3.092, 14.368], [5.961, 2.24, 21.847], [7.122, 5.855, 18.203], [0.75, 7.485, 23.807], [5.961, 9.229, 21.841], [2.122, 3.983, 22.325], [2.123, 0.482, 22.327], [0.628, 1.141, 15.681], [4.865, 6.913, 12.732], [5.952, 3.053, 16.301], [0.902, 3.86, 15.846], [7.783, 10.37, 11.385], [5.756, 1.886, 14.527], [4.0, 9.255, 13.403], [8.042, 3.91, 16.578], [10.137, 9.902, 15.531], [9.378, 1.636, 10.352], [7.845, 5.051, 14.998], [3.163, 0.154, 18.144], [7.712, 1.452, 14.261], [9.753, 2.702, 16.039], [8.406, 0.902, 16.124], [5.884, 4.741, 15.092], [4.543, 7.454, 20.089], [3.953, 3.544, 16.788], [4.26, 5.465, 15.958], [2.558, 7.99, 14.107], [1.957, 4.688, 14.053], [2.657, 6.268, 15.083], [4.246, 0.55, 14.274], [0.342, 6.618, 15.342], [4.618, 3.298, 13.177], [8.777, 10.146, 13.803], [2.993, 3.01, 14.288]]}, "structure_after_r2SCAN": {"cell_angstrom": [10.5, 10.5, 29.0], "elements": "Si O O O O O O Si O Si O O Si O Si Si O O O O O O O Si O Si Si Si O Si O O Si O Si O O O Si Si O O O O O O Si Si O O O O O O Si Si O O O O O Si Si O O O O Si O Si O Si Hf O O Hf O O Hf Hf Hf O O Hf O O Hf O O O O O O Hf Hf O O Hf O O O O O O O O Hf O O Hf O O Hf Hf O O Hf O O O O O O Hf O Hf O O O Hf O O O Hf Hf Hf Hf O O O O O Hf Hf O O Mg O O O O O Sc O Sc Sc Sc Sc O O O O Mg Mg Mg O Mg Mg Sc O O", "tags": "111010101010111010011001010101100011111010010110000111001101001101000001211112221112221121212212111211121112221221221211222121111212212121212222111111111111111111111111111", "positions_angstrom": [[7.259, 3.92, 11.598], [2.789, 9.992, 10.975], [10.359, 3.678, 11.559], [4.388, 4.452, 6.026], [2.597, 7.399, 11.668], [7.135, 4.186, 5.959], [1.355, 1.57, 11.47], [8.097, 5.47, 6.334], [7.528, 2.306, 11.933], [2.338, 1.19, 5.77], [6.602, 1.431, 9.722], [5.652, 2.505, 7.403], [5.479, 7.301, 9.625], [6.966, 6.608, 9.808], [9.842, 5.086, 12.152], [0.326, 8.301, 8.395], [8.548, 7.932, 11.998], [5.387, 7.601, 8.003], [7.51, 8.94, 6.937], [8.58, 6.795, 15.714], [6.966, 9.216, 17.825], [2.685, 3.723, 7.738], [7.8, 0.941, 7.527], [0.232, 2.4, 10.643], [9.202, 10.196, 5.381], [7.868, 1.257, 10.719], [0.176, 9.542, 5.713], [3.758, 6.172, 11.623], [9.549, 5.746, 5.633], [2.89, 1.11, 11.11], [10.088, 6.178, 10.971], [5.148, 8.707, 5.742], [6.307, 1.23, 8.175], [0.181, 9.492, 7.327], [1.94, 8.652, 10.841], [5.74, 4.212, 11.788], [9.572, 8.234, 9.426], [4.311, 6.252, 10.086], [7.334, 5.227, 9.031], [5.132, 10.328, 5.998], [8.206, 4.961, 12.47], [1.743, 5.409, 5.798], [5.978, 4.854, 8.24], [3.15, 4.846, 12.243], [0.517, 6.892, 7.605], [3.258, 1.772, 9.642], [5.095, 8.441, 12.418], [0.481, 6.482, 6.031], [0.49, 7.967, 5.245], [2.345, 2.781, 5.312], [3.814, 0.568, 5.452], [5.323, 8.528, 10.746], [1.697, 8.415, 9.263], [0.046, 5.529, 13.508], [2.765, 4.144, 6.168], [6.256, 7.944, 6.673], [7.798, 4.093, 10.078], [6.45, 9.01, 13.123], [8.501, 5.274, 7.909], [3.986, 1.455, 12.225], [6.557, 0.323, 5.335], [7.849, 10.387, 6.266], [7.935, 9.304, 12.55], [0.472, 8.71, 11.544], [1.267, 0.123, 5.14], [0.874, 2.751, 9.214], [5.297, 0.058, 7.623], [2.272, 2.344, 8.483], [1.971, 1.234, 7.354], [5.749, 4.013, 6.849], [7.004, 6.656, 6.054], [9.772, 7.76, 10.972], [9.722, 2.253, 23.066], [4.378, 0.631, 19.197], [9.413, 5.636, 17.855], [0.21, 5.776, 19.401], [9.588, 7.589, 19.312], [3.324, 4.002, 23.493], [1.882, 7.501, 21.971], [4.473, 5.75, 23.059], [2.841, 4.198, 18.141], [6.853, 7.508, 19.779], [6.608, 2.206, 17.774], [9.72, 5.752, 23.075], [5.722, 5.751, 21.474], [5.764, 0.5, 23.44], [0.341, 2.212, 19.361], [9.582, 0.465, 19.395], [8.572, 7.504, 23.501], [1.611, 9.101, 17.814], [8.576, 0.509, 23.501], [1.596, 0.473, 19.772], [8.573, 4.001, 23.496], [4.471, 9.248, 23.065], [0.248, 9.288, 19.294], [0.472, 9.246, 21.489], [4.393, 3.921, 19.344], [8.183, 4.083, 18.287], [0.674, 8.409, 14.81], [0.515, 4.004, 23.439], [4.182, 9.03, 17.78], [9.386, 2.366, 17.847], [4.138, 5.933, 17.67], [3.0, 9.249, 21.677], [3.284, 0.636, 15.882], [9.667, 3.977, 19.725], [2.91, 7.523, 18.306], [8.251, 2.254, 21.677], [0.516, 0.503, 23.439], [7.137, 7.503, 21.968], [1.866, 2.297, 17.851], [3.324, 7.501, 23.492], [9.723, 9.252, 23.076], [5.542, 5.835, 19.35], [8.25, 9.255, 21.69], [2.996, 5.751, 21.676], [8.11, 0.475, 17.94], [0.479, 2.252, 21.484], [6.862, 4.024, 19.846], [6.887, 0.509, 19.786], [0.47, 5.756, 21.487], [3.003, 2.25, 21.682], [5.765, 4.008, 23.44], [5.537, 2.193, 19.455], [3.325, 0.499, 23.496], [5.567, 9.212, 19.3], [1.649, 4.001, 19.824], [9.444, 9.335, 17.351], [1.617, 5.844, 17.912], [7.138, 0.504, 21.973], [1.594, 7.517, 19.877], [8.249, 5.754, 21.686], [5.764, 7.497, 23.435], [8.247, 7.42, 17.718], [7.135, 4.004, 21.967], [2.125, 2.298, 15.698], [4.471, 2.251, 23.072], [8.583, 3.061, 14.147], [5.725, 2.257, 21.489], [6.873, 5.82, 17.866], [0.514, 7.503, 23.449], [5.725, 9.247, 21.482], [1.886, 4.0, 21.967], [1.887, 0.5, 21.968], [0.471, 1.124, 15.439], [4.889, 6.836, 12.629], [5.812, 3.023, 16.052], [0.776, 3.87, 15.635], [7.757, 10.268, 11.266], [5.676, 1.849, 14.375], [3.945, 9.162, 13.328], [7.874, 3.908, 16.295], [10.016, 9.865, 15.39], [9.39, 1.542, 10.296], [7.689, 5.074, 14.763], [2.926, 0.169, 17.864], [7.615, 1.406, 14.078], [9.621, 2.703, 15.8], [8.284, 0.886, 15.913], [5.705, 4.645, 14.744], [4.324, 7.474, 19.743], [3.813, 3.526, 16.489], [4.155, 5.452, 15.684], [2.397, 7.976, 13.994], [1.83, 4.698, 13.864], [2.564, 6.248, 14.873], [4.207, 0.49, 14.102], [0.155, 6.552, 15.262], [4.57, 3.318, 13.122], [8.746, 10.112, 13.662], [2.832, 3.003, 14.022]]}, "run_times": ["melt and quench of 2 cells with the learned potential PET-MAD, 64 runs (171 atoms): 2,186 to 6,576 s each on 4 vCPUs (AMD EPYC, Intel Xeon).", "r²SCAN relaxation, 127 runs (171 atoms): 106 to 808 s each on 16 vCPUs (AMD EPYC, Intel Xeon).", "HSE06 single point, 4 runs (171 atoms): 643 to 748 s each on 16 vCPUs (AMD EPYC)."]}